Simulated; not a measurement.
{"formula": "La2Ru2Sn", "space_group": "C2/c", "property": "electric field gradients and quadrupole couplings", "method": {"name": "r²SCAN", "program": "dft", "known_error": "In our tests on 74 crystals, 83 quadrupole couplings of various elements lay typically 10% from the measured ones, and within 25% four times in five, though small ones can be far off."}, "notes": ["The gradients are for atoms at rest. Vzz is the tensor's principal value of largest size. A coupling is the size of eQVzz/h, for the isotope's tabulated quadrupole moment Q (Stone, IAEA, INDC(NDS)-0833, 2021).", "Spin–orbit coupling is left out, which can move the gradients at and beside Sn. In our tests it moved some heavy elements' by next to nothing, and Bi's in Bi₂Se₃ by over half."], "caution": "Some of these results are doubtful; see the notes after them.", "values": {"sites": {"La": {"Vzz_1e21_V_per_m2": -11.1, "asymmetry": 0.86, "Vzz_axis": "at 79° to its shortest bond (to Ru)", "isotope": "139La", "quadrupole_coupling_size_MHz": 55.1, "highest_NQR_line_MHz": 10.9}, "Ru": {"Vzz_1e21_V_per_m2": -0.98, "asymmetry": 0.88, "isotope": "101Ru", "quadrupole_coupling_size_MHz": 10.9, "highest_NQR_line_MHz": 2.93}, "Sn": {"Vzz_1e21_V_per_m2": -9.44, "asymmetry": 0.11}}}, "structure": {"cell": {"a": 10.22, "b": 5.835, "c": 8.272, "beta": 105.61}, "sites": [["La", "8f", 0.1433, 0.1527, 0.1452], ["Ru", "8f", 0.146, 0.3438, 0.5104], ["Sn", "4e", 0, 0.6258, 0.25]], "relaxed_in": "r²SCAN", "starting_structure": "a calculated one from the Open Quantum Materials Database"}, "ground_state": {"method": "r²SCAN", "program": "dft", "energy_above_hull_meV_per_atom": 34, "magnetic_order": "none"}, "notes_on_the_results": {"notes": ["At Ru and Sn, a coarser mesh of k-points may change the gradient by up to a quarter, or by 0.04 × 10²¹ V/m² where it is small.", "Where the asymmetry is near 1, Vzz's sign and axis say little."]}, "run_times": {"this_property": ["r²SCAN single point with electric field gradients, 2 runs (10 atoms): 22 s (810 k-points) and 42 s (1,764 k-points) on 16 vCPUs (AMD EPYC)."]}}